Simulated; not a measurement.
{"formula": "CuAu5", "space_group": "P4/mmm", "property": "Mössbauer parameters", "of": {"nucleus": "197Au"}, "method": {"name": "r²SCAN", "program": "dft", "known_error": "Those of linear gold(I) were 11 to 38% too small, and those of square-planar gold(III) up to 1.9 mm/s off, most of all where the measured one is near zero."}, "notes": ["Spin–orbit coupling is left out, which can move the gradients at and beside Au. In our tests it moved some heavy elements' by next to nothing, and Bi's in Bi₂Se₃ by over half."], "caution": "Some of these results are doubtful; see the notes after them.", "values": {"sites": {"Au1": {"isomer_shift_mm_per_s": null, "quadrupole_splitting_mm_per_s": null}, "Au2": {"isomer_shift_mm_per_s": null, "quadrupole_splitting_mm_per_s": -0.03}, "Au3": {"isomer_shift_mm_per_s": null, "quadrupole_splitting_mm_per_s": 0.21, "Vzz_1e21_V_per_m2": 2.01, "asymmetry": 0, "Vzz_axis": "along c"}}}, "structure": {"cell": {"a": 2.918, "c": 11.657}, "sites": [["Cu", "1a", 0, 0, 0], ["Au", "1d", 0.5, 0.5, 0.5], ["Au", "2g", 0, 0, 0.3235], ["Au", "2h", 0.5, 0.5, 0.1451]], "relaxed_in": "r²SCAN", "starting_structure": "a calculated one from the Alexandria database"}, "ground_state": {"method": "r²SCAN", "program": "dft", "energy_above_hull_meV_per_atom": 1, "magnetic_order": "none"}, "notes_on_the_results": {"notes": ["The parameters are for atoms at rest. Velocities are for the γ ray of 77.3 keV. The splitting has the sign of eQVzz, for the ground level's tabulated quadrupole moment Q of +547 mb (Stone, IAEA, INDC(NDS)-0833, 2021). A site's number counts its element's sites in the structure's order.", "At Au1 the isomer shift comes out as −0.94 mm/s.", "At Au1 the calculation gives a quadrupole splitting of +0.01 mm/s, from Vzz = +0.125 along c and η = 0 (a coarser mesh of k-points changes it by 0.06 mm/s), with Vzz in 10²¹ V/m². The mesh changes the quadrupole splitting by more than its size, so it isn't given as a value.", "At Au2 the isomer shift comes out as −0.87 mm/s.", "At Au2, a coarser mesh of k-points changes the quadrupole splitting by 0.02 mm/s.", "So its gradient, in 10²¹ V/m², isn't given as a value: Vzz = −0.26 along c and η = 0.", "At Au3 the isomer shift comes out as +0.44 mm/s.", "At Au3, a coarser mesh of k-points changes the quadrupole splitting by 0.02 mm/s.", "By Löwdin's projections in the DFT code, Au1's d orbitals hold 9.78 electrons, and dxy + dx²−y² − (dxz + dyz)/2 − dz² is 0.00, with z along the axis of Vzz; Au2's d orbitals hold 9.78 electrons, and dxy + dx²−y² − (dxz + dyz)/2 − dz² is 0.00, with z along the axis of Vzz; Au3's d orbitals hold 9.77 electrons, and dxy + dx²−y² − (dxz + dyz)/2 − dz² is 0.00, with z along the axis of Vzz. These counts move charge from anions to cations, so they compare only between sites with like neighbours, and to about 0.03 electron. A positive imbalance makes Vzz more positive, but uneven p orbitals, which aren't counted, often outweigh it.", "The isomer shift is against a source in Pt, from the density at the nucleus by a straight line that is fitted to the measured shifts of 12 sites. It misses those by nearly a fifth of their range, so the shift isn't given as a value."]}, "run_times": {"this_property": ["r²SCAN single point with electric field gradients (6 atoms, 3,920 k-points): 88 s on 4 vCPUs (Intel Xeon).", "r²SCAN single point with electric field gradients on a coarser k-mesh as a check (6 atoms, 1,936 k-points): 37 s on 4 vCPUs (Intel Xeon).", "r²SCAN single point (6 atoms, 864 k-points): 14 s on 4 vCPUs (AMD EPYC).", "Together these used 9.3 vCPU-minutes."]}}